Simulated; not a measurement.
{"formula": "Li2SbBS4", "space_group": "Pmn2_1", "property": "relaxed structure and formation energy", "method": {"name": "r²SCAN", "program": "dft", "known_error": "On compounds other than oxides and halides in our tests, it missed measured formation enthalpies by 0.06 eV per atom and volumes by 1.6% on average. Its competing phases and elements may have used any of our builds. Put on one zero, their energies agreed within 0.13 meV per atom in nine of ten, but about one magnetic run in fifty ended in another state."}, "notes": ["A learned potential took the relaxation's first steps, and DFT finished it. No distortion of lower symmetry was looked for, except any that an order of spins or orbitals brings, so the crystal may be unstable against one.", "The values with spin–orbit coupling rest on a further run, with no atom moved. All the others leave it out.", "The hull is built from a list of measured and predicted phases of these elements, in the same method. Most of those were relaxed by a learned potential and then loosely by DFT, which in a few left the potential's cell as it was.", "A label such as S1 counts that element's sites, in the structure's order.", "Our list of phases has no other structure of this formula, so none was compared.", "The gap in r²SCAN is typically 20 to 30% too narrow, by our tests."], "structure": {"cell": {"a": 8.45, "b": 6.278, "c": 5.728}, "sites": [["Li", "4b", 0.2466, 0.1804, 0], ["Sb", "2a", 0, 0.7191, 0.0112], ["B", "2a", 0, 0.3446, 0.4878], ["S", "2a", 0, 0.3465, 0.1425], ["S", "2a", 0, 0.6424, 0.5827], ["S", "4b", 0.1857, 0.1956, 0.5851]], "relaxed_in": "r²SCAN", "before_relaxation": {"source": "a calculated one from the Alexandria database", "space_group": "Pmn2_1", "cell": {"a": 8.474, "b": 6.344, "c": 5.76}, "sites": [["Li", "4b", 0.2478, 0.1807, 0], ["Sb", "2a", 0, 0.7135, 0.0127], ["B", "2a", 0, 0.3416, 0.4874], ["S", "2a", 0, 0.3406, 0.1443], ["S", "2a", 0, 0.6372, 0.5799], ["S", "4b", 0.1853, 0.1938, 0.5853]]}}, "values": {"formation_energy_eV_per_atom": -0.796, "energy_above_hull_meV_per_atom": 58, "cohesive_energy_eV_per_atom": 3.76, "band_gap_eV": 1.36, "gap_is_direct": false, "least_direct_gap_eV": 1.86, "density_g_per_cm3": 3.0, "volume_Å3_per_atom": 18.99, "magnetic_order": "none", "formation_energy_with_spin_orbit_eV_per_atom": -0.793, "band_gap_with_spin_orbit_eV": 1.34, "least_direct_gap_with_spin_orbit_eV": 1.72, "dimensions_of_bonding": 3, "is_polar": true, "nearest_neighbours_Å": {"B–S": 1.91, "Li–S": 2.43, "Sb–S": 2.46}, "neighbours": {"Li": "4 S at 2.43 to 2.48 Å [LiS₄ tetrahedron, angles 97 to 122°]", "Sb": "5 S (4 at 2.46 to 2.74 and 1 at 3.31 Å)", "B": "4 S (2 at 1.91, 1 at 1.95 and 1 at 1.98 Å)", "S1": "1 B at 1.98 Å, 1 Sb at 2.46 Å and 2 Li at 2.47 Å", "S2": "1 B at 1.95 Å, 2 Li at 2.46 Å and 2 Sb at 2.50 and 3.31 Å", "S3": "1 B at 1.91 Å, 2 Li at 2.43 and 2.48 Å and 1 Sb at 2.74 Å"}, "shortest_distances_of_other_pairs_Å": {"Li–Sb": 3.57, "Sb–B": 3.6, "Li–Li": 3.65}, "lowest_mixture_of_other_formulas": [{"formula": "LiSbS2", "space_group": "Pnma", "share_of_atoms": 0.5, "formation_energy_eV_per_atom": -0.787, "structure_is_from": "our own calculations"}, {"formula": "Li5B7S13", "space_group": "Cc", "share_of_atoms": 0.391, "formation_energy_eV_per_atom": -0.849, "structure_is_from": "the Materials Project"}, {"formula": "Li3BS3", "space_group": "Pnma", "share_of_atoms": 0.109, "formation_energy_eV_per_atom": -1.179, "structure_is_from": "the Materials Project"}], "energy_above_that_mixture_meV_per_atom": 58}, "notes_on_the_results": {"notes": ["Through its 4 S, Li shares an edge with 1 Sb, and corners with 4 Li (Li–S–Li 96 to 121°), 3 Sb and 4 B. Through its 5 S, Sb shares edges with 2 Li and 1 B, and corners with 6 Li, 2 Sb (Sb–S–Sb 161°) and 3 B. Through its 4 S, B shares an edge with 1 Sb, and corners with 8 Li and 3 Sb.", "The formation energy is relative to bcc Li, rhombohedral Sb, α-rhombohedral B and orthorhombic S₈.", "No moments survive from a start with parallel spins.", "The band gap is indirect, from the zone-boundary point k = (0.5, 0.5, 0.5) to the zone-boundary point k = (0, 0.5, 0). The least direct gap lies at a point near k = (0.5, 0.35, 0.48). Here k is in the reciprocal axes of the conventional cell."]}, "run_times": {"relaxation_and_ground_state": ["The learned potential PET-MAD, first guess at the structure, which DFT may not use (16 atoms): 19 s on 4 vCPUs (AMD EPYC).", "r²SCAN single point, 3 runs (16 atoms): from 6 s (24 k-points) to 18 s (144 k-points) on 4 vCPUs (Intel Xeon), summing to 40 s.", "r²SCAN relaxation (16 atoms, 36 k-points, 6 steps): 43 s on 4 vCPUs (Intel Xeon).", "r²SCAN single point with band energies, 2 runs (16 atoms, 36 k-points): 9 s (bands at 53 k-points) and 11 s (bands at 74 k-points) on 16 vCPUs (Intel Xeon).", "r²SCAN single point with band energies, 2 runs (16 atoms, 36 k-points): 11 s (bands at 14 k-points) and 13 s (bands at 20 k-points) on 4 vCPUs (Intel Xeon).", "r²SCAN+SOC single point with band energies (16 atoms, 24 k-points, bands at 14 k-points): 11 s on 16 vCPUs (Intel Xeon).", "Together these used 17 vCPU-minutes."]}}